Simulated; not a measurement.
{"property": "binding of a point defect to a dislocation", "host": "ZnO", "host_structure": "wurtzite", "dislocation": "perfect basal screw dislocation", "burgers_vector": "1/3⟨11-20⟩, 3.24 Å long", "line": "⟨11-20⟩", "form": "shuffle set, in the middle of a six-membered ring (rings as seen along the line)", "defect": "Cu in place of Zn", "series": ["Substitutes for Zn, and its vacancy, at the perfect basal screw dislocation (shuffle set) in ZnO, by defect", "Cu in place of Zn at the dislocations of ZnO, by dislocation"], "definition": "The defect's energy in the perfect crystal less that at its best place found at the core, each over the same cell without it, so that a positive value means attraction. The defect is defined by the atoms added and removed, and may take any shape. The main value has the Fermi level at the middle of each method's own gap, and on each side the charge that HSE06 makes stable there, among those found. The cores' own bands keep their filling.", "cell": "A periodic cell of 576 atoms, 12.9 Å long along the line, has two straight dislocations of opposite sign. Each lies 16 Å from the nearest other, and the cell was strained to cancel its mean stress, except along the line. They were begun undissociated, and the cell is too small for widely split partials. One dislocation takes the defect.", "method": "Plane-wave PAW DFT in our DFT code, at 0 K, with no vibrations or spin–orbit coupling. Every run has a cutoff of 330 eV (the middle of its fade, and below the program's default for many elements) and Gaussian smearing of 0.01 eV. r²SCAN relaxed the structures, at its own lattice. The values in HSE06 and a dielectric-dependent r²SCAN hybrid (23.0% exact exchange, which is 1/ε∞ in r²SCAN) are single points on those. Each supercell's energy follows our DFT code's search for lower electronic states, magnetic ones included. The reference is a perfect supercell of 576 atoms with the same length along the line. Forces are under 0.02 eV/Å, at the k-point (¼, ¼, ¼). Charged cells have Kumagai and Oba's correction, with r²SCAN's static permittivity (a mean of 9.1), and the two cells are aligned by the potential at the atoms farthest from the cores. A charge counts only where our own test finds its carriers bound to the defect, and not spread through the cell or along a core. A carrier that only a hybrid's own relaxation would trap is missed.", "search": "At the core the learned potential PET-MAD made 57 relaxations, from unlike sites and from random leaps. At each charge of the main search another learned potential relaxed 37 starts. DFT relaxed 16 structures: the lowest of those and some sites picked for their strain or bonding, and at other charges its own lowest and some with a bond opened. The perfect crystal was searched likewise, with 6 in DFT.", "known_errors": "This kind of calculation missed its small check against measurements. In Si, r²SCAN binds neutral O 44% and neutral B 90% more strongly than measured, and neutral Au 53% more weakly, though measurements average over sites. A weaker check of sites, mostly against images of nitride alloys, passed with 9 of 10: in eight cases in GaN, AlN and diamond (four from one experiment) r²SCAN puts the solute on the observed side of the core, as its size alone would, and in GaN it picks the dislocation that gathers more Al, but not the one that gathers more Mg. Binding energies in other hosts, and the charge levels, are unchecked. In 15 repeats, a cell with 1.8 times the atoms changed r²SCAN's binding by 0.025 eV (3%) on average, and by up to 0.08 eV (20%) for a charged dopant in GaAs. In 5, a longer line changed it by 0.016 eV (1%) on average. In 29 random cases, two searches from different seeds, one twice as wide and neither with exchanges of atoms, gave main values within 0.05 eV in 25. For a vacancy and an interstitial in SiC they differed by 0.6 and 0.7 eV (19 and 66%). In 6 cases the energy at some charge differed by over 0.1 eV, so the other charges and the levels are less sure. On 67 bindings in 14 semiconductors, r²SCAN in VASP differed by 0.024 eV (2%) on average, and at most by 0.18 eV (43%), for Cu in InP. That leaves out five in which VASP ended in another spin state, and those in which it gave no value. In 58 tests of r²SCAN, PBEsol and RPBE on small cells, these settings gave forces within 0.5% of those at 600 eV with the default cores.", "charge": {"at_the_core": 0, "in_the_perfect_crystal": 0}, "binding_energy_eV": {"r²SCAN": 0.57, "HSE06": 0.51, "dielectric-dependent r²SCAN hybrid": 0.47}, "agreement": "All find attraction. They span 0.10 eV, or 19% of their mean size.", "by_charge": {"+3": {"r²SCAN at the core": "leaves holes in a band", "r²SCAN in the perfect crystal": "leaves holes in a band"}, "+1": {"r²SCAN at the core": "4 O at 1.91–1.97 Å, 2.0 μB, but not stable while the clean core is neutral, so the core itself may hold these carriers", "r²SCAN in the perfect crystal": "4 O at 1.92–1.95 Å, 2.0 μB"}, "0": {"r²SCAN at the core": "4 O at 1.96–2.07 Å, 1.0 μB", "r²SCAN in the perfect crystal": "4 O at 1.89–2.01 Å, 1.0 μB", "binding_eV": {"r²SCAN": 0.57, "HSE06": 0.51}}, "−1": {"r²SCAN at the core": "4 O at 1.98–2.18 Å, 0.1 μB, and metastable, as freeing carriers to a band gains 0.30 eV", "r²SCAN in the perfect crystal": "4 O at 1.96–2.05 Å, 0.0 μB, and metastable, as freeing carriers to a band gains 0.26 eV"}}, "charge_levels": {"about": "Transitions between the charges that count, in eV above the perfect crystal's valence edge, so with no shallow, hydrogen-like ones. HSE06 has only the charges that r²SCAN makes stable, or nearly so, in or near its gap, at the core or in the crystal. The core's are given only within the window in which the clean core stays neutral, as judged by the clean array's bands and by opening a bond to trap two carriers, with like trials of one.", "r²SCAN": {"crystal's_gap": 1.26, "in_the_perfect_crystal": {"+1/0": 0.06}, "window": [0.01, 1.19], "at_the_core": "none found", "binding_eV_with_the_Fermi_level_at_the_window's_ends": [0.53, 0.57]}, "HSE06": {"crystal's_gap": 2.54, "in_the_perfect_crystal": {"+1/0": 0.08}, "window": [0.03, 2.46], "at_the_core": "none found", "binding_eV_with_the_Fermi_level_at_the_window's_ends": [0.46, 0.51]}}, "by_place": {"about": "r²SCAN's binding at each unlike place that it relaxed, with the charge −1 there and in the perfect crystal. It leaves out 1 where the defect didn't hold that charge or the other dislocation changed, which may be lower.", "columns": ["x from the core's middle (Å)", "y", "the clean site's volume (% over the crystal's)", "nearest atoms", "binding (eV)"], "rows": [[0.8, -1.0, -0.4, "4 O at 1.98–2.18 Å", 0.53], [-2.2, -1.2, -2.4, "3 O at 1.85–2.28 Å", 0.42], [1.4, -1.2, -0.4, "2 O at 1.90 Å", 0.38], [-1.4, 1.5, -1.4, "3 O at 1.93–2.18 Å", 0.37], [-1.6, -1.1, -2.4, "3 O at 1.95–2.17 Å", 0.34], [-0.4, 2.0, -1.4, "3 O at 1.89–2.12 Å", 0.32], [7.4, -8.7, -0.2, "4 O at 1.95–2.04 Å", 0.03, "between the dislocations"]]}, "structures_in_r²SCAN": {"about": "Of the main states. Atoms are given in Å from the guest, with z along the line, and at the core y normal to (0001). The crystal's nearest neighbours are 1.97 Å apart. A Löwdin charge depends on its basis, and suits only a comparison of the two places.", "clean_core": {"period_ang": 3.24, "in_6.47_ang_of_line": {"rings_of_3_4_5_or_7_atoms": {}, "atoms_without_their_four_usual_neighbours": {}}, "shortest_and_longest_bonds_ang": {"Zn–O": [1.96, 2.06]}, "least_and_greatest_bond_angle_deg": [88, 132]}, "at_the_core": {"ang_from_the_core's_middle": 1.3, "clean_site's_Voronoi_volume_percent_over_the_crystal's": -0.4, "clean_site's_neighbours": {"O": 4}, "electron's_potential_energy_at_the_clean_site_over_the_far_atoms'_eV": -0.37, "nearest_atoms": "4 O at 1.96–2.07 Å", "ang_off_its_site": 0.02, "host_atoms_that_moved_over_0.3_bonds": 0, "Lowdin_charge_e": 1.16, "moment_added_to_the_cell_muB": 1.0, "guest's_Hirshfeld_moment_muB": 0.64, "atoms": ["Cu 0.00 0.00 0.00", "O 1.02 -0.58 1.57", "O 0.96 -0.68 -1.59", "O -1.74 -0.54 -0.91", "O -0.12 1.89 0.83", "Zn 0.89 2.51 -0.80", "Zn -2.74 0.05 0.70", "O -1.75 -0.59 2.38", "Zn 0.97 -2.56 1.41", "O -0.08 1.90 -2.45", "Zn 2.80 -0.02 -1.39", "Zn -1.80 -2.52 -0.63", "Zn -0.03 -0.01 -3.20", "Zn 0.00 0.03 3.21", "O 0.01 -3.22 -0.18", "Zn 0.97 -2.64 -1.80", "Zn 2.86 0.02 1.83", "O -2.86 1.95 -0.03", "O 2.76 1.94 -1.01", "Zn -1.87 2.55 1.58"]}, "in_the_perfect_crystal": {"nearest_atoms": "4 O at 1.89–2.01 Å", "ang_off_its_site": 0.03, "host_atoms_that_moved_over_0.3_bonds": 0, "Lowdin_charge_e": 1.22, "moment_added_to_the_cell_muB": 1.0, "guest's_Hirshfeld_moment_muB": 0.7, "relaxation_volume_from_the_cell's_pressure_ang3": -0.3, "atoms": ["Cu 0.00 0.00 0.00", "O -0.89 -0.60 -1.56", "O 1.89 -0.64 0.01", "O -0.94 -0.63 1.66", "O 0.00 2.01 0.02", "Zn -0.91 -2.60 -1.57", "Zn -2.78 0.02 -1.57", "Zn 0.03 0.02 -3.20", "Zn -0.92 2.63 -1.59", "Zn 1.87 2.61 0.02", "Zn -0.92 -2.60 1.65", "Zn 1.88 -2.60 0.03", "Zn -0.93 2.61 1.64", "O 0.02 -3.24 0.04", "Zn 2.82 0.01 -1.59", "Zn -2.79 0.01 1.65", "Zn 2.80 0.00 1.63", "Zn 0.01 0.00 3.26"]}}, "run_times": ["r²SCAN relaxation of the host alone in the dipole's cell, with a search for lower electronic states, in our DFT code (576 atoms): 30 s on one H100.", "a search of a defect's sites and shapes, with the learned potential PET-MAD, 2 runs (576 atoms): 203 to 205 s each on 16 vCPUs (Intel Xeon).", "r²SCAN relaxation of the defect in the dipole's cell, with a search for lower electronic states, in our DFT code, 16 runs (576 atoms): 46 to 353 s each on one H100.", "relaxations with a learned potential, and not DFT, 8 runs (576 atoms): 3 to 11 s each on one shared H100.", "HSE06 single point of the defect in the dipole's cell, with a search for lower electronic states, in our DFT code, 3 runs (576 atoms): 103 to 158 s each on one H100.", "HSE06 single point of the host alone in the dipole's cell, with a search for lower electronic states, in our DFT code (576 atoms): 65 s on one H100.", "r²SCAN relaxation of carriers that the clean core traps, in the dipole's cell, with a search for lower electronic states, in our DFT code, 4 runs (576 atoms): 35 to 72 s each on one H100.", "dielectric-dependent r²SCAN hybrid single point of the defect in the dipole's cell, with a search for lower electronic states, in our DFT code (576 atoms): 154 s on one H100.", "dielectric-dependent r²SCAN hybrid single point of the host alone in the dipole's cell, with a search for lower electronic states, in our DFT code (576 atoms): 84 s on one H100.", "r²SCAN relaxation of the host alone in the perfect supercell, with a search for lower electronic states, in our DFT code (576 atoms): 26 s on one H100.", "r²SCAN relaxation of the defect in the perfect supercell, with a search for lower electronic states, in our DFT code, 6 runs (576 atoms): 84 to 383 s each on one H100.", "HSE06 single point of the defect in the perfect supercell, with a search for lower electronic states, in our DFT code, 3 runs (576 atoms): 173 to 233 s each on one H100.", "HSE06 single point of the host alone in the perfect supercell, with a search for lower electronic states, in our DFT code (576 atoms): 68 s on one H100.", "dielectric-dependent r²SCAN hybrid single point of the defect in the perfect supercell, with a search for lower electronic states, in our DFT code (576 atoms): 315 s on one H100.", "dielectric-dependent r²SCAN hybrid single point of the host alone in the perfect supercell, with a search for lower electronic states, in our DFT code (576 atoms): 78 s on one H100."]}